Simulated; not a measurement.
{"formula": "C18H20N6O10", "space_group": "C2", "property": "relaxed structure and formation energy", "method": {"name": "r²SCAN+rVV10", "program": "dft", "known_error": "On molecular and organic crystals with hydrogen in our tests, none with a Hubbard U, it put 14 formation energies 0.1 eV per atom below their measured enthalpies, and made volumes 5% too small, on average. Its competing phases and elements may have used any of our builds. Put on one zero, their energies agreed within 0.13 meV per atom in nine of ten, but about one magnetic run in fifty ended in another state."}, "notes": ["The hull is built from a list of measured and predicted phases of these elements, in the same method. Most of those were relaxed by a learned potential and then loosely by DFT, which in a few left the potential's cell as it was.", "The formation energy leaves out zero-point energy, which matters with so much hydrogen, and in our tests those of compounds rich in N–H bonds lay 0.06 to 0.19 eV per atom below their measured enthalpies.", "The cohesive energy is relative to free atoms, and not to free molecules.", "An organic compound can lie far above the hull and still keep, since its bonds change only over high barriers.", "The groups are judged by their atoms' distances, and leave out bonds to metals.", "A label such as C1 counts that element's sites, in the structure's order.", "The formation energy is relative to graphite, H₂ molecules, O₂ molecules and N₂ molecules.", "Our list of phases has no other structure of this formula, so none was compared.", "In a crystal of molecules, the gap in r²SCAN+rVV10 was typically 35 to 45% narrower than by G₀W₀ in our tests."], "structure": {"cell": {"a": 15.534, "b": 4.926, "c": 14.361, "beta": 116.45}, "sites": [["C", "4c", 0.0148, 0, 0.0597], ["C", "4c", 0.0224, 0.7002, 0.7391], ["C", "4c", 0.0288, 0.096, 0.6423], ["C", "4c", 0.0688, 0.1378, 0.3921], ["C", "4c", 0.0751, 0.7371, 0.2961], ["C", "4c", 0.0757, 0.8803, 0.7096], ["C", "4c", 0.1188, 0.9597, 0.3591], ["C", "4c", 0.122, 0.9521, 0.1144], ["C", "4c", 0.179, 0.8578, 0.7486], ["H", "4c", 0.0184, 0.8195, 0.9251], ["H", "4c", 0.0577, 0.5324, 0.7906], ["H", "4c", 0.0703, 0.2331, 0.619], ["H", "4c", 0.0783, 0.2493, 0.9273], ["H", "4c", 0.106, 0.3044, 0.4432], ["H", "4c", 0.1171, 0.5997, 0.2741], ["H", "4c", 0.1452, 0.361, 0.1472], ["H", "4c", 0.2094, 0.3451, 0.893], ["H", "4c", 0.2155, 1.023, 0.7303], ["H", "4c", 0.2378, 0.124, 0.9777], ["O", "4c", 0.0087, 0.2417, 0.9057], ["O", "4c", 0.1562, 0.7269, 0.1143], ["O", "4c", 0.1994, 0.2892, 0.9527], ["O", "4c", 0.2328, 0.3309, 0.6259], ["O", "4c", 0.2463, 0.7317, 0.5723], ["N", "4c", 0.1764, 0.1727, 0.1586], ["N", "4c", 0.2201, 1.0104, 0.3895], ["N", "4c", 0.226, 0.6541, 0.8039]], "relaxed_in": "r²SCAN+rVV10", "before_relaxation": {"source": "a measured one from the Crystallography Open Database", "space_group": "C2", "cell": {"a": 15.791, "b": 5.006, "c": 15.353, "beta": 117.62}, "sites": [["C", "4c", 0.0155, 0, 0.0555], ["C", "4c", 0.0242, 0.7025, 0.7443], ["C", "4c", 0.0266, 0.0709, 0.6468], ["C", "4c", 0.0714, 0.1042, 0.3883], ["C", "4c", 0.0736, 0.7279, 0.2915], ["C", "4c", 0.0748, 0.8682, 0.7139], ["C", "4c", 0.1187, 0.936, 0.3557], ["C", "4c", 0.123, 0.9571, 0.1105], ["C", "4c", 0.1794, 0.8519, 0.7533], ["H", "4c", 0.011, 0.8458, 0.931], ["H", "4c", 0.0565, 0.5699, 0.7902], ["H", "4c", 0.0598, 0.1841, 0.6254], ["H", "4c", 0.061, 0.2368, 0.924], ["H", "4c", 0.1041, 0.2387, 0.4332], ["H", "4c", 0.1078, 0.6093, 0.2731], ["H", "4c", 0.15, 0.3508, 0.145], ["H", "4c", 0.209, 0.3008, 0.902], ["H", "4c", 0.212, 0.9728, 0.736], ["H", "4c", 0.229, 0.0938, 0.979], ["O", "4c", 0.0085, 0.2402, 0.9127], ["O", "4c", 0.1568, 0.7367, 0.111], ["O", "4c", 0.1984, 0.2506, 0.9498], ["O", "4c", 0.2336, 0.3045, 0.6289], ["O", "4c", 0.2415, 0.6824, 0.5655], ["N", "4c", 0.1751, 0.1729, 0.1547], ["N", "4c", 0.2218, 0.975, 0.3894], ["N", "4c", 0.2254, 0.6551, 0.8074]]}}, "values": {"formation_energy_eV_per_atom": -0.28, "energy_above_hull_meV_per_atom": 353, "cohesive_energy_eV_per_atom": 4.78, "band_gap_eV": 2.1, "gap_is_direct": false, "least_direct_gap_eV": 2.28, "density_g_per_cm3": 1.62, "volume_Å3_per_atom": 9.11, "magnetic_order": "none", "covalent_groups_of_non_metals_per_formula_unit": {"C18H16N6O8": 1, "H2O": 2}, "dimensions_of_bonding": 0, "is_polar": true, "nearest_neighbours_Å": {"H–O": 0.98, "H–N": 1.03, "C–H": 1.08, "C–O": 1.23, "O–N": 1.23, "C–N": 1.29, "C–C": 1.38}, "neighbours": {"C1": "1 H at 1.10 Å, 1 O at 1.40 Å and 2 C at 1.51 and 1.57 Å", "C2, C3, C4 and C5": "1 H at 1.08 Å and 2 C at 1.38 to 1.40 Å (C–C–C 118 to 121°)", "C6": "3 C (2 at 1.40 and 1 at 1.45 Å)", "C7": "2 C at 1.39 Å and 1 N at 1.46 Å", "C8": "1 O at 1.23 Å, 1 N at 1.35 Å and 1 C at 1.51 Å", "C9": "1 H at 1.09 Å, 1 N at 1.29 Å and 1 C at 1.45 Å (N–C–C 122°)", "H1, H2, H3, H5, H6 and H9": "1 C at 1.08 to 1.10 Å", "H4 and H10": "1 O at 0.98 Å, facing 1 O at 1.76 to 1.95 Å (O–H···O 168 to 173°)", "H7": "1 N at 1.03 Å, facing 1 O at 1.89 Å (N–H···O 144°)", "H8": "1 O at 0.98 Å, facing 1 N at 2.08 Å (O–H···N 149°)", "O1": "1 H at 0.98 Å and 1 C at 1.40 Å", "O2": "1 C at 1.23 Å", "O3": "2 H at 0.98 Å (104° apart)", "O4 and O5": "1 N at 1.23 Å", "N1": "1 H at 1.03 Å, 1 C at 1.35 Å and 1 N at 1.37 Å (C–N–N 119°)", "N2": "2 O at 1.23 Å (123° apart) and 1 C at 1.46 Å", "N3": "1 C at 1.29 Å and 1 N at 1.37 Å (C–N–N 115°)"}, "lowest_mixture_of_other_formulas": [{"formula": "NH4HCO3", "space_group": "Pccn", "share_of_atoms": 0.463, "formation_energy_eV_per_atom": -0.965, "structure_is_from": "the Materials Project"}, {"formula": "C", "share_of_atoms": 0.264}, {"formula": "NH4CH2O2N", "space_group": "Ibam", "share_of_atoms": 0.255, "formation_energy_eV_per_atom": -0.731, "structure_is_from": "the Materials Project"}, {"formula": "N2", "space_group": "P4_2/mnm", "share_of_atoms": 0.018, "formation_energy_eV_per_atom": -0.047, "structure_is_from": "the Materials Project"}], "energy_above_that_mixture_meV_per_atom": 353}, "measured": ["Measured at an unlisted temperature: a = 15.791 Å, b = 5.006 Å, c = 15.353 Å and β = 117.62° (Dixit et al., Soft matter, 2016; COD 1542617). The relaxed volume is 8.5% smaller. In the measured cell, the relaxed fractional coordinates put every atom but H within 0.20 Å of its measured place, and every H within 0.30 Å. A measured place of H is often rough, above all where it was found with X-rays, which hardly see H and put it too near the atom that it is bonded to."], "notes_on_the_results": {"notes": ["DFT reaches this structure both by itself and after a learned potential has taken the relaxation's first steps. No distortion of lower symmetry was looked for, except any that an order of spins or orbitals brings, so the crystal may be unstable against one.", "Its volume ends 9% smaller and its cell's c ends 6% shorter than in the measured structure from which it began. The calculation leaves out thermal and zero-point expansion.", "The strongest bonds, judged by their lengths, form separate C₁₈H₁₆O₈N₆ and H₂O groups, and the shortest contact between those is H–O at 1.76 Å. Between atoms other than H it is O–O at 2.74 Å.", "No moments survive from a start with parallel spins.", "The band gap is indirect, from the zone-boundary point k = (1, 0, −0.5) to the zone-boundary point k = (0.5, 0.5, 0). The least direct gap lies at the zone-boundary point k = (0.5, 0.5, 0). Here k is in the reciprocal axes of the conventional cell."]}, "run_times": {"relaxation_and_ground_state": ["The learned potential PET-MAD, first guess at the structure, which DFT may not use (54 atoms): 29 s on 4 vCPUs (AMD EPYC).", "r²SCAN+rVV10 single point, 2 runs (54 atoms, 25 k-points, spin-polarised): 16 to 27 s each on 16 vCPUs (Intel Xeon).", "r²SCAN+rVV10 relaxation, 5 runs (54 atoms): from 10 s (25 k-points, 2 steps) to 2.7 min (25 k-points, 17 steps) on 16 vCPUs (Intel Xeon), summing to 4.5 min.", "r²SCAN+rVV10 single point with band energies, 3 runs (54 atoms, 25 k-points): from 17 s (bands at 17 k-points) to 57 s (bands at 82 k-points) on 16 vCPUs (Intel Xeon), summing to 2.1 min.", "Together these used 2.0 vCPU-hours."]}}